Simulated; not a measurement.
{"formula": "C14H17BrCl2N2S", "space_group": "P-1", "property": "relaxed structure and formation energy", "method": {"name": "r²SCAN+rVV10", "program": "dft", "known_error": "On molecular and organic crystals with hydrogen in our tests, none with a Hubbard U, it put 14 formation energies 0.1 eV per atom below their measured enthalpies, and made volumes 5% too small, on average. Its competing phases and elements may have used any of our builds. Put on one zero, their energies agreed within 0.13 meV per atom in nine of ten, but about one magnetic run in fifty ended in another state."}, "notes": ["The hull is built from a list of measured and predicted phases of these elements, in the same method. Most of those were relaxed by a learned potential and then loosely by DFT, which in a few left the potential's cell as it was.", "The formation energy leaves out zero-point energy, which matters with so much hydrogen, and in our tests those of compounds rich in N–H bonds lay 0.06 to 0.19 eV per atom below their measured enthalpies.", "The cohesive energy is relative to free atoms, and not to free molecules.", "An organic compound can lie far above the hull and still keep, since its bonds change only over high barriers.", "The groups are judged by their atoms' distances, and leave out bonds to metals.", "A label such as C1 counts that element's sites, in the structure's order.", "The formation energy is relative to graphite, H₂ molecules, N₂ molecules, orthorhombic S₈, solid Br₂ and Cl₂ molecules.", "Our list of phases has no other structure of this formula, so none was compared.", "In a crystal of molecules, the gap in r²SCAN+rVV10 was typically 35 to 45% narrower than by G₀W₀ in our tests."], "values": {"formation_energy_eV_per_atom": -0.135, "energy_above_hull_meV_per_atom": 181, "cohesive_energy_eV_per_atom": 4.58, "band_gap_eV": 3.75, "gap_is_direct": false, "least_direct_gap_eV": 3.77, "density_g_per_cm3": 1.64, "volume_Å3_per_atom": 10.84, "magnetic_order": "none", "covalent_groups_of_non_metals_per_formula_unit": {"C14H17Cl2N2S": 1}, "dimensions_of_bonding": 0, "is_polar": false, "nearest_neighbours_Å": {"H–N": 1.02, "C–H": 1.08, "C–N": 1.33, "C–C": 1.36, "C–S": 1.71, "C–Cl": 1.73, "H–Br": 2.31}, "neighbours": {"C1, C6 and C13": "1 H at 1.08 Å and 2 C at 1.39 Å (C–C–C 118 to 122°)", "C2": "2 C at 1.36 and 1.51 Å (131° apart) and 1 S at 1.76 Å", "C3": "3 C (1 at 1.39, 1 at 1.40 and 1 at 1.50 Å)", "C4": "2 H at 1.09 Å (108° apart) and 2 C at 1.50 and 1.51 Å (C–C–C 113°)", "C5": "2 C at 1.36 and 1.51 Å and 1 N at 1.39 Å", "C7": "2 N at 1.33 Å (123° apart) and 1 S at 1.71 Å", "C8 and C11": "2 C at 1.39 to 1.40 Å (122 to 123° apart) and 1 Cl at 1.73 Å", "C9, C12 and C14": "3 H at 1.09 to 1.10 Å and 1 C at 1.53 to 1.54 Å", "C10": "4 C (1 at 1.51, 2 at 1.53 and 1 at 1.54 Å)", "H1 and H12": "1 N at 1.02 to 1.03 Å, facing 1 Br at 2.31 Å (N–H···Br 156 to 161°)", "H2, H3, H4, H5, H6, H7, H8, H10, H11, H13, H14, H15, H16 and H17": "1 C at 1.08 to 1.10 Å", "H9": "1 N at 1.02 Å, facing 1 Br at 2.63 Å (N–H···Br 146°)", "N1": "1 H at 1.03 Å and 2 C at 1.33 and 1.39 Å (C–N–C 116°)", "N2": "2 H at 1.02 Å (120° apart) and 1 C at 1.33 Å", "S": "2 C at 1.71 and 1.76 Å (91° apart)", "Br1 and Br2": "2 H at 2.31 Å (180° apart)", "Cl1 and Cl2": "1 C at 1.73 Å"}, "lowest_mixture_of_other_formulas": [{"formula": "C", "share_of_atoms": 0.324}, {"formula": "CH4", "space_group": "I-43m", "share_of_atoms": 0.27, "formation_energy_eV_per_atom": -0.258, "structure_is_from": "the Materials Project"}, {"formula": "NH4Br", "space_group": "P-43m", "share_of_atoms": 0.162, "formation_energy_eV_per_atom": -0.6, "structure_is_from": "the Materials Project"}, {"formula": "NH4(HCl)3Cl", "space_group": "R3c", "share_of_atoms": 0.108, "formation_energy_eV_per_atom": -0.674, "structure_is_by_analogy": true}, {"formula": "NH4Cl", "space_group": "P-43m", "share_of_atoms": 0.108, "formation_energy_eV_per_atom": -0.706, "structure_is_from": "the Materials Project"}, {"formula": "S", "share_of_atoms": 0.027}], "energy_above_that_mixture_meV_per_atom": 181}, "structure": {"cell": {"a": 8.658, "b": 9.304, "c": 11.606, "alpha": 103.27, "beta": 90.19, "gamma": 117.27}, "sites": [["C", "2i", -0.0034, 0.8131, 0.5532], ["C", "2i", 0.0146, 0.4376, 0.7224], ["C", "2i", 0.0464, 0.82, 0.4395], ["C", "2i", 0.0736, 0.3101, 0.6687], ["C", "2i", 0.0854, 0.5722, 0.8186], ["C", "2i", 0.1044, 0.9287, 0.6555], ["C", "2i", 0.16, 0.4105, 0.2405], ["C", "2i", 0.2087, 0.9517, 0.4323], ["C", "2i", 0.2355, 0.7343, 0.0252], ["C", "2i", 0.2562, 0.6522, 0.9], ["C", "2i", 0.2669, 0.0534, 0.6434], ["C", "2i", 0.3172, 0.5249, 0.9101], ["C", "2i", 0.3215, 0.068, 0.5326], ["C", "2i", 0.3953, 0.7873, 0.8475], ["H", "2i", 0.0152, 0.7609, 0.9035], ["H", "2i", 0.0823, 0.2488, 0.7365], ["H", "2i", 0.0632, 0.9264, 0.7434], ["H", "2i", 0.1326, 0.2838, 0.4405], ["H", "2i", 0.1326, 0.644, 0.0642], ["H", "2i", 0.2046, 0.3731, 0.6424], ["H", "2i", 0.2069, 0.8376, 0.0274], ["H", "2i", 0.2177, 0.4199, 0.9395], ["H", "2i", 0.2357, 0.2366, 0.1739], ["H", "2i", 0.3531, 0.4753, 0.8263], ["H", "2i", 0.3581, 0.7866, 0.0831], ["H", "2i", 0.3624, 0.3875, 0.306], ["H", "2i", 0.3585, 0.8836, 0.8417], ["H", "2i", 0.413, 0.7323, 0.758], ["H", "2i", 0.4342, 0.5873, 0.9756], ["H", "2i", 0.4448, 0.1701, 0.5238], ["H", "2i", 0.4796, 0.1515, 0.095], ["N", "2i", 0.0165, 0.3463, 0.1628], ["N", "2i", 0.2719, 0.3487, 0.2335], ["S", "2i", 0.1781, 0.5819, 0.346], ["Br", "1a", 0, 0, 0], ["Br", "1h", 0.5, 0.5, 0.5], ["Cl", "2i", 0.2733, 0.9763, 0.2938], ["Cl", "2i", 0.4031, 0.1993, 0.7702]], "relaxed_in": "r²SCAN+rVV10", "before_relaxation": {"source": "a measured one from the Crystallography Open Database", "space_group": "P-1", "cell": {"a": 8.78, "b": 9.39, "c": 11.843, "alpha": 103.96, "beta": 91.1, "gamma": 116.65}, "sites": [["C", "2i", 0.0073, 0.817, 0.5495], ["C", "2i", 0.0156, 0.4406, 0.723], ["C", "2i", 0.0512, 0.8218, 0.4382], ["C", "2i", 0.0707, 0.3106, 0.6692], ["C", "2i", 0.0883, 0.5746, 0.8167], ["C", "2i", 0.1158, 0.9333, 0.6501], ["C", "2i", 0.1509, 0.403, 0.2441], ["C", "2i", 0.2088, 0.9509, 0.4309], ["C", "2i", 0.2388, 0.7336, 0.0218], ["C", "2i", 0.2575, 0.653, 0.8986], ["C", "2i", 0.2726, 0.0561, 0.6384], ["C", "2i", 0.3196, 0.5284, 0.9073], ["C", "2i", 0.3223, 0.0692, 0.5297], ["C", "2i", 0.392, 0.7846, 0.8502], ["H", "2i", 0.0211, 0.7503, 0.892], ["H", "2i", 0.0796, 0.2565, 0.7293], ["H", "2i", 0.083, 0.9288, 0.7257], ["H", "2i", 0.1003, 0.2686, 0.443], ["H", "2i", 0.1497, 0.6492, 0.0521], ["H", "2i", 0.1866, 0.3664, 0.6468], ["H", "2i", 0.2059, 0.8197, 0.019], ["H", "2i", 0.2297, 0.4374, 0.9318], ["H", "2i", 0.2374, 0.2482, 0.1845], ["H", "2i", 0.3451, 0.4841, 0.8304], ["H", "2i", 0.3487, 0.7836, 0.0736], ["H", "2i", 0.3499, 0.3852, 0.2942], ["H", "2i", 0.3548, 0.8674, 0.8456], ["H", "2i", 0.4056, 0.7324, 0.7715], ["H", "2i", 0.4241, 0.5832, 0.9654], ["H", "2i", 0.4297, 0.1556, 0.5229], ["H", "2i", 0.4977, 0.1611, 0.0977], ["N", "2i", 0.0093, 0.3399, 0.1664], ["N", "2i", 0.2581, 0.3382, 0.2405], ["S", "2i", 0.1738, 0.5773, 0.3471], ["Br", "1a", 0, 0, 0], ["Br", "1h", 0.5, 0.5, 0.5], ["Cl", "2i", 0.2679, 0.9713, 0.2944], ["Cl", "2i", 0.4103, 0.2034, 0.7643]]}}, "measured": ["Measured at 173 K: a = 8.780 Å, b = 9.390 Å, c = 11.843 Å, α = 103.96°, β = 91.10° and γ = 116.65° (source paper unknown; COD 2225178). The relaxed volume is 4.2% smaller. In the measured cell, the relaxed fractional coordinates put every atom but H within 0.16 Å of its measured place, and every H within 0.28 Å. A measured place of H is often rough, above all where it was found with X-rays, which hardly see H and put it too near the atom that it is bonded to."], "notes_on_the_results": {"notes": ["DFT reaches this structure both by itself and after a learned potential has taken the relaxation's first steps. No distortion of lower symmetry was looked for, except any that an order of spins or orbitals brings, so the crystal may be unstable against one.", "The strongest bonds, judged by their lengths, form separate C₁₄H₁₇N₂SCl₂ groups and single Br atoms, and the shortest contact between those is H–Br at 2.31 Å. Between atoms other than H it is N–Br at 3.28 Å.", "No moments survive from a start with parallel spins.", "The band gap is indirect, from the zone-boundary point k = (0, 0.5, 0) to the zone-boundary point k = (0, 0.5, −0.5). At their nearest, the two edges' k-points lie 0.28 Å⁻¹ apart. The least direct gap lies at a point near k = (0.06, −0.42, 0.2). Here k is in the reciprocal axes of the conventional cell."]}, "run_times": {"relaxation_and_ground_state": ["The learned potential PET-MAD, first guess at the structure, which DFT may not use (74 atoms): 53 s on 4 vCPUs (AMD EPYC).", "r²SCAN+rVV10 single point, 2 runs (74 atoms, 18 k-points, spin-polarised): 45 s each on 16 vCPUs (Intel Xeon).", "r²SCAN+rVV10 relaxation, 4 runs (74 atoms): from 24 s (18 k-points, 2 steps) to 2.3 min (18 k-points, 13 steps) on 16 vCPUs (Intel Xeon), summing to 4.8 min.", "r²SCAN+rVV10 single point with band energies, 3 runs (74 atoms, 18 k-points): from 25 s (bands at 15 k-points) to 52 s (bands at 52 k-points) on 16 vCPUs (Intel Xeon), summing to 2.1 min.", "Together these used 2.3 vCPU-hours."]}}